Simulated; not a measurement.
{"formula": "ScIr", "space_group": "Pm-3m", "property": "Raman spectrum", "method": {"name": "harmonic modes at Γ, from force constants by perturbation theory in r²SCAN", "program": "The DFT code, with our own scripts for the modes and their symmetries", "known_error": "In our tests on 8 metals, half of 23 measured Raman lines were met within 2.1%, but three were 13 to 15% off."}, "notes": ["The k-points can move a metal's low modes far: in our tests a denser mesh raised one by half in one metal, and made a large imaginary one real in another.", "The values leave out spin–orbit coupling."], "values": {"lines_allowed_by_symmetry": 0, "strongest_line_cm-1": null, "strongest_line_percent_of_area": null, "strongest_line_efficiency_1e-9_per_cm_per_sr": 0, "total_efficiency_1e-9_per_cm_per_sr": 0, "lines": [], "optical_modes_by_where_symmetry_allows_them": {"infrared": "T1u"}}, "structure": {"cell": {"a": 3.212}, "sites": [["Sc", "1a", 0, 0, 0], ["Ir", "1b", 0.5, 0.5, 0.5]], "relaxed_in": "r²SCAN", "starting_structure": "a measured one from the Crystallography Open Database"}, "ground_state": {"method": "r²SCAN", "program": "dft", "energy_above_hull_meV_per_atom": 0, "magnetic_order": "none"}, "notes_on_the_results": {"notes": ["There is no first-order Raman line. Weaker scattering by pairs of phonons isn't calculated.", "A separate calculation of its harmonic spectrum, by frozen waves, found no imaginary mode at its own wavevectors."]}, "run_times": {"this_property": ["r²SCAN DFPT Γ-point phonons with their ground state (2 atoms, 6,912 k-points): 27 s on 16 vCPUs (AMD EPYC)."]}}